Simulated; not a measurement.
{"formula": "Na2Ag2ThS4", "space_group": "C2/m", "property": "effective masses", "method": {"name": "r²SCAN without spin–orbit coupling or phonons, as the bare bands' conductivity masses, averaged over each edge's carriers at 300 K", "program": "The DFT code and BoltzTraP2 26.3.1", "known_error": "We have no test on the bands of thorium, whose masses depend strongly on the functional."}, "notes": ["A carrier's mass is the harmonic mean over directions.", "The distance to the next band is the least at one k-point, among the states within 0.1 eV of the edge.", "In reality an actinide's 5f bands are much changed by spin–orbit coupling and by correlation, which are left out, so the figures for any edge that is made of them are only a rough guide.", "The remaining notes are on the crystal's structure and ground state.", "r²SCAN puts Cu's and Ag's filled d levels too high, so such a compound's gap is typically 0.6 to 1.1 eV too narrow, and can close."], "values": {"electron_mass_mₑ": 0.39, "electron_masses_by_direction_mₑ": {"along b": 0.33, "along a": 0.35, "normal to the ab plane": 0.56}, "electron_density_of_states_mass_mₑ": 0.38, "effective_density_of_conduction_states_at_300_K_per_cm3": 5.8e+18, "conduction_bottom_at": "Γ", "distance_to_the_next_conduction_band_eV": 0.23, "hole_mass_mₑ": 1.2, "hole_masses_by_direction_mₑ": {"along b": 0.49, "at 7° from [10−1]": 3.7, "at 27° from the normal to the ab plane": 8.4}, "hole_density_of_states_mass_mₑ": 2.0, "effective_density_of_valence_states_at_300_K_per_cm3": 7.2e+19, "valence_top_at": "Γ", "distance_to_the_next_valence_band_eV": 0.28}, "structure": {"cell": {"a": 15.14, "b": 4.1, "c": 7.659, "beta": 118.69}, "sites": [["Na", "4i", 0.1536, 0, 0.549], ["Ag", "4i", 0.3239, 0, 0.0388], ["Th", "2a", 0, 0, 0], ["S", "4i", 0.2112, 0, 0.2123], ["S", "4i", 0.4879, 0, 0.7383]], "relaxed_in": "r²SCAN", "starting_structure": "a calculated one from the Alexandria database"}, "ground_state": {"method": "r²SCAN", "program": "dft", "energy_above_hull_meV_per_atom": 48, "magnetic_order": "none"}, "run_times": {"this_property": ["r²SCAN single point with band energies, 2 runs (9 atoms, 48 k-points): 9 s (bands at 55 k-points) and 16 s (bands at 72 k-points) on 4 vCPUs.", "r²SCAN single point with band energies, 4 runs (9 atoms, 48 k-points): from 6 s (bands at 188 k-points) to 17 s (bands at 320 k-points) on 16 vCPUs, summing to 46 s.", "BoltzTraP2, band interpolation and Boltzmann transport (9 atoms, 4 bands, 545 irreducible k-points): 38 s on 4 vCPUs (AMD EPYC).", "Together these used 16 vCPU-minutes."]}}